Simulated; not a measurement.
{"material": "amorphous SiO₂/largely crystalline HfO₂ with an oxide layer of 50% Nd and 50% U, at 3.6×10¹⁴ cations/cm²", "family": "thinner and thicker dipole layers between amorphous silica and largely crystalline hafnia", "design": {"dopant": "U", "codopant": "Nd", "share": 50, "cations": 4}, "added_cations_1e14_per_cm2": {"Nd": 1.81, "U": 1.81}, "method": "Learned potentials made this structure. NEP89 quenched the two films, and PET-MAD relaxed them, and then, with every mass set to 25 u, melted the middle of the stack at 5000 K, held it at 3200 K for 4.5 ps, cooled it to 1400 K in 9 ps and then to 100 K, and relaxed it. r²SCAN in our DFT code at 500 eV (PAW, Γ point, dipole correction) then relaxed it for up to 12 steps, towards 0.12 eV/Å. Atoms tagged 0 stayed where the potentials put them, and those tagged 2 moved as one body. The undoped stacks' and crystalline oxides' values were calculated beforehand in our DFT code, with the same PAW files. A threshold shift is the vacuum step of a blank, which is the same stack with a layer of HfO₂, less this stack's. The learned potential is poor for open 4f shells, so it melted La in place of Nd, and only the DFT relaxation tells the two apart. There Nd is trivalent, with its 4f electrons held in the core, so their levels are left out of the gap. The blank's layer has as many cations as this one. What HSE06 adds to the blank is taken from a blank with eight. No cell was tested for whether bonds still join the silica to the hafnia.", "check_against_measurements": "At this dose the method failed its check. With La, Al and Y, mean shifts from the blank were 0.165 V off, where predicting no shift gives 0.166, though the three came out in the measured order. From the stack with no layer, which wasn't the check's zero, they were 0.05 V off. The measured values were interpolated or scaled from other doses, and the other elements and quantities are unchecked at this one. No measured shift was compared for Nd. No measured shift was compared for U.", "limits": "There is no silicon channel, gate metal or fixed charge, and the layer was put at the interface by hand. The potentials have no explicit long-range electrostatics. PET-MAD's energies favour large dipoles more than r²SCAN's do, so it probably exaggerates differences between layers. The slab's free faces can set its gap. The melt's height is fixed by an assumed volume for each oxide, which the added thickness mostly repeats.", "note": "This is one small glass. Its step scatters from glass to glass by 0.6 to 1.2 V, depending on the layer, so only the mean of many is a prediction. A state's shares are as our DFT code divides it among the atoms, and another division would give other shares.", "caution": "Some of these results are doubtful; see the notes after them.", "zero_of_the_shifts": "The blank only adds HfO₂ to HfO₂, which should shift nothing, yet its vacuum step lies 0.21 ± 0.05 V from that of the stack with no layer, for an unknown cause. So the zero of these shifts is unsure by about that much, and those from the blank were mostly more negative than the measured ones.", "threshold_shift_of_all_cells_V": {"mean": -0.228, "standard_error": 0.063, "cells": 125, "mean_from_the_stack_with_no_layer": -0.016}, "r2SCAN": {"vacuum_step_hafnia_less_silica_eV": -2.028, "slab_gap_eV": 1.312, "highest_filled_state_shares": {"O": 0.95, "Si": 0.04, "Hf": 0.0, "Nd": 0.01, "U": 0.0}, "lowest_empty_state_shares": {"O": 0.08, "Si": 0.0, "Hf": 0.0, "Nd": 0.0, "U": 0.92}, "threshold_shift_V": -0.218, "largest_force_left_eV_per_angstrom": 0.928, "dopants": {"Nd": {"effective_coordination_number": 5.23, "oxygen_bond_angstrom": 2.37, "share_of_its_oxygens_on_Si": 0.55, "share_of_its_oxygens_on_Hf": 0.64}, "U": {"effective_coordination_number": 4.49, "oxygen_bond_angstrom": 2.005, "share_of_its_oxygens_on_Si": 0.3, "share_of_its_oxygens_on_Hf": 0.8}}, "Si_O_Si_bridges": 42, "oxygens_on_one_Si": 12, "O_O_bonds": 0}, "structure_from_the_learned_potentials": {"cell_angstrom": [10.5, 10.5, 28.0], "elements": "O O O O Si Si O Si Si Si Si O O Si O O O O Si O O O Si O O O Si Si O Si Si Si Si O O O O Si O O O Si O Si O O O O Si O O O O O O Si Si O Si O O O O O Si O O O O Si O O Hf O O O O O O O O O O O O O O Hf O Hf O Hf O O Hf O O O O O Hf Hf O Hf O O O O O Hf O Hf Hf Hf O Hf O Hf O Hf O O O O O O Hf Hf Hf O Hf O O O Hf Hf Hf O O O O Hf Hf O Nd O O O O O Nd U U O O O O", "tags": "1110011010111111010010010010010001010111011110111000001101001110101001011121111211222112221122121211212122222221122212121212111222121121211211121111111111111", "positions_angstrom": [[1.111, 3.251, 10.386], [2.066, 6.56, 13.011], [0.475, 5.7, 15.786], [1.158, 9.436, 7.092], [10.282, 9.322, 7.899], [6.275, 5.135, 12.373], [2.757, 1.921, 11.911], [3.871, 9.848, 6.407], [1.605, 1.766, 10.845], [7.702, 5.45, 6.358], [3.496, 0.387, 9.189], [4.35, 7.466, 10.604], [1.202, 5.955, 10.643], [8.818, 6.151, 13.683], [0.137, 3.039, 15.496], [0.544, 0.61, 11.47], [6.388, 6.367, 6.159], [0.747, 8.422, 11.724], [8.786, 3.986, 8.751], [4.925, 8.612, 6.237], [10.204, 4.733, 8.865], [4.45, 1.598, 8.728], [5.206, 7.167, 6.92], [8.882, 9.567, 11.422], [5.641, 7.363, 8.485], [8.546, 9.056, 5.319], [4.753, 8.909, 11.246], [4.771, 2.083, 7.215], [7.656, 3.997, 5.624], [1.108, 4.691, 9.629], [1.164, 9.407, 5.481], [3.706, 4.853, 7.815], [9.131, 0.048, 5.722], [4.701, 5.026, 9.08], [3.899, 6.18, 6.879], [8.267, 3.478, 10.177], [9.299, 10.493, 7.351], [7.887, 2.664, 11.57], [6.318, 9.241, 11.41], [8.996, 4.401, 17.16], [9.624, 7.906, 7.438], [0.835, 6.81, 11.954], [4.017, 8.857, 12.686], [8.962, 8.512, 15.786], [4.044, 10.147, 10.501], [0.422, 7.996, 5.072], [2.047, 1.019, 9.457], [6.199, 5.794, 10.889], [5.254, 6.401, 9.749], [3.931, 3.467, 6.983], [6.352, 2.299, 7.083], [4.395, 0.877, 6.172], [0.125, 0.099, 5.015], [2.744, 9.601, 5.222], [8.881, 4.803, 14.583], [10.424, 9.654, 11.026], [9.46, 7.758, 5.802], [9.974, 6.214, 12.564], [7.792, 2.586, 6.429], [8.871, 6.288, 5.582], [6.678, 3.581, 12.243], [7.281, 1.212, 11.093], [7.379, 6.106, 13.014], [8.246, 1.367, 5.439], [7.492, 10.297, 11.899], [8.867, 2.793, 7.64], [9.043, 2.46, 12.647], [2.251, 5.004, 8.514], [7.91, 5.144, 7.964], [9.938, 4.474, 15.757], [3.472, 9.816, 7.994], [0.059, 9.407, 9.449], [2.034, 2.489, 16.308], [0.35, 5.964, 18.895], [1.496, 9.503, 22.982], [2.778, 0.849, 17.358], [8.284, 6.163, 19.283], [3.176, 6.053, 19.024], [6.276, 3.022, 16.002], [6.738, 6.004, 22.985], [3.497, 9.51, 19.412], [9.014, 7.573, 17.169], [1.81, 7.752, 21.165], [9.554, 9.508, 22.932], [9.55, 6.012, 22.94], [8.663, 9.43, 19.377], [8.714, 1.157, 17.036], [5.591, 0.755, 22.554], [4.341, 4.262, 20.972], [8.183, 6.008, 21.463], [6.149, 7.986, 17.93], [4.362, 7.766, 18.764], [4.34, 0.755, 20.967], [7.066, 4.257, 21.169], [4.751, 4.112, 15.285], [7.065, 0.756, 21.169], [3.307, 2.831, 14.78], [4.296, 6.015, 22.93], [0.394, 2.192, 19.013], [5.584, 2.586, 18.913], [5.594, 4.256, 22.557], [4.154, 0.886, 18.836], [7.064, 7.757, 21.172], [4.321, 4.13, 18.907], [1.814, 0.755, 21.165], [9.593, 0.756, 20.979], [9.552, 2.506, 22.934], [6.739, 9.507, 22.985], [1.811, 4.259, 21.16], [2.928, 9.504, 21.449], [4.297, 9.507, 22.922], [9.615, 0.715, 18.818], [1.741, 9.614, 16.576], [0.348, 0.754, 22.56], [9.592, 4.259, 20.98], [5.59, 7.756, 22.558], [0.512, 9.84, 18.362], [0.349, 4.255, 22.561], [5.692, 5.614, 18.82], [0.346, 7.753, 22.563], [1.42, 0.805, 15.278], [1.495, 6.001, 22.983], [3.355, 5.849, 15.665], [1.495, 2.508, 22.976], [3.797, 8.683, 17.056], [3.108, 2.54, 19.416], [6.996, 2.045, 17.55], [2.931, 6.006, 21.452], [8.181, 9.506, 21.461], [4.298, 2.507, 22.921], [10.115, 3.98, 18.893], [6.739, 2.506, 22.981], [3.739, 3.793, 17.045], [6.283, 5.688, 16.12], [8.183, 2.506, 21.46], [10.151, 7.953, 18.829], [2.93, 2.508, 21.447], [1.273, 3.981, 17.61], [8.313, 2.563, 19.236], [9.593, 7.753, 20.979], [5.272, 7.816, 14.848], [1.824, 5.882, 17.247], [5.622, 9.425, 16.16], [4.34, 7.755, 20.969], [9.355, 1.114, 14.512], [7.6, 9.339, 15.889], [4.976, 5.214, 13.416], [10.265, 9.434, 15.686], [8.88, 7.472, 14.573], [5.806, 0.387, 17.704], [3.158, 0.515, 13.607], [7.288, 6.146, 17.621], [3.631, 7.237, 14.081], [4.854, 0.217, 15.01], [1.3, 7.784, 17.466], [2.434, 8.748, 14.814], [7.63, 0.065, 13.456]]}, "structure_after_r2SCAN": {"cell_angstrom": [10.5, 10.5, 28.0], "elements": "O O O O Si Si O Si Si Si Si O O Si O O O O Si O O O Si O O O Si Si O Si Si Si Si O O O O Si O O O Si O Si O O O O Si O O O O O O Si Si O Si O O O O O Si O O O O Si O O Hf O O O O O O O O O O O O O O Hf O Hf O Hf O O Hf O O O O O Hf Hf O Hf O O O O O Hf O Hf Hf Hf O Hf O Hf O Hf O O O O O O Hf Hf Hf O Hf O O O Hf Hf Hf O O O O Hf Hf O Nd O O O O O Nd U U O O O O", "tags": "1110011010111111010010010010010001010111011110111000001101001110101001011121111211222112221122121211212122222221122212121212111222121121211211121111111111111", "positions_angstrom": [[1.144, 3.197, 10.357], [2.039, 6.71, 13.056], [0.711, 5.872, 15.832], [1.158, 9.436, 7.092], [10.282, 9.322, 7.899], [6.379, 5.346, 12.389], [2.738, 1.929, 11.983], [3.871, 9.848, 6.407], [1.62, 1.731, 10.889], [7.702, 5.45, 6.358], [3.542, 0.371, 9.183], [4.504, 7.536, 10.753], [1.333, 5.895, 10.684], [8.919, 6.335, 13.632], [0.266, 3.272, 15.482], [0.5, 0.629, 11.509], [6.388, 6.367, 6.159], [0.657, 8.415, 11.687], [8.786, 3.986, 8.751], [4.925, 8.612, 6.237], [10.195, 4.745, 8.934], [4.45, 1.598, 8.728], [5.206, 7.167, 6.92], [8.813, 9.65, 11.183], [5.641, 7.363, 8.485], [8.546, 9.056, 5.319], [4.859, 9.037, 11.3], [4.771, 2.083, 7.215], [7.656, 3.997, 5.624], [1.133, 4.657, 9.634], [1.164, 9.407, 5.481], [3.706, 4.853, 7.815], [9.131, 0.048, 5.722], [4.672, 5.081, 9.124], [3.899, 6.18, 6.879], [8.279, 3.469, 10.195], [9.299, 10.493, 7.351], [7.96, 2.809, 11.684], [6.348, 9.382, 11.7], [9.152, 4.629, 17.183], [9.624, 7.906, 7.438], [0.841, 6.821, 11.907], [3.942, 9.137, 12.627], [9.21, 8.635, 15.728], [4.278, 10.174, 10.397], [0.422, 7.996, 5.072], [2.099, 0.926, 9.565], [6.326, 5.867, 10.858], [5.283, 6.441, 9.778], [3.931, 3.467, 6.983], [6.352, 2.299, 7.083], [4.395, 0.877, 6.172], [0.125, 0.099, 5.015], [2.744, 9.601, 5.222], [8.999, 5.079, 14.658], [10.398, 9.681, 10.982], [9.46, 7.758, 5.802], [9.977, 6.148, 12.424], [7.792, 2.586, 6.429], [8.871, 6.288, 5.582], [6.808, 3.8, 12.352], [7.278, 1.349, 11.429], [7.42, 6.358, 13.085], [8.246, 1.367, 5.439], [7.624, 10.368, 12.036], [8.867, 2.793, 7.64], [9.139, 2.651, 12.734], [2.251, 5.004, 8.514], [7.91, 5.144, 7.964], [10.082, 4.714, 15.786], [3.472, 9.816, 7.994], [0.142, 9.429, 9.428], [2.174, 2.767, 16.276], [0.578, 6.158, 18.886], [1.663, 9.737, 22.97], [2.9, 1.182, 17.327], [8.45, 6.522, 19.235], [3.472, 6.196, 19.074], [6.308, 3.362, 16.041], [6.905, 6.239, 22.972], [3.504, 9.836, 19.412], [9.465, 7.706, 17.1], [1.977, 7.987, 21.153], [9.721, 9.742, 22.92], [9.717, 6.246, 22.927], [8.848, 9.617, 19.358], [8.811, 1.374, 16.975], [5.758, 0.989, 22.541], [4.508, 4.496, 20.96], [8.35, 6.242, 21.45], [5.958, 7.914, 18.026], [4.084, 8.111, 18.641], [4.508, 0.989, 20.955], [7.233, 4.491, 21.157], [4.869, 4.453, 15.296], [7.232, 0.99, 21.156], [3.524, 3.057, 14.812], [4.464, 6.249, 22.918], [0.512, 2.348, 18.99], [5.744, 2.68, 18.96], [5.762, 4.491, 22.544], [4.342, 1.092, 18.788], [7.232, 7.991, 21.159], [4.57, 4.317, 18.928], [1.981, 0.989, 21.153], [9.76, 0.991, 20.966], [9.719, 2.74, 22.921], [6.906, 9.741, 22.972], [1.978, 4.493, 21.147], [3.096, 9.738, 21.436], [4.464, 9.742, 22.91], [9.714, 0.897, 18.771], [1.915, 9.909, 16.572], [0.515, 0.989, 22.548], [9.759, 4.493, 20.968], [5.757, 7.99, 22.545], [0.651, 9.977, 18.265], [0.516, 4.49, 22.548], [6.317, 5.177, 18.494], [0.513, 7.988, 22.551], [1.614, 1.048, 15.222], [1.662, 6.236, 22.971], [3.511, 6.244, 15.663], [1.662, 2.743, 22.964], [3.998, 9.317, 16.986], [3.314, 2.762, 19.382], [7.161, 2.401, 17.534], [3.098, 6.24, 21.439], [8.348, 9.741, 21.449], [4.465, 2.741, 22.909], [10.254, 4.15, 18.917], [6.906, 2.74, 22.968], [3.751, 4.271, 17.069], [6.514, 6.067, 15.984], [8.35, 2.74, 21.447], [10.375, 8.118, 18.86], [3.097, 2.742, 21.434], [1.373, 4.127, 17.639], [8.49, 2.773, 19.231], [9.76, 7.988, 20.966], [5.246, 8.118, 14.744], [2.062, 5.958, 17.282], [5.795, 9.723, 16.067], [4.507, 7.989, 20.957], [9.684, 1.282, 14.49], [7.701, 9.078, 16.048], [5.041, 5.45, 13.389], [10.404, 9.709, 15.677], [9.289, 7.697, 14.419], [6.013, 0.674, 17.577], [3.42, 0.751, 13.723], [7.458, 6.523, 17.536], [3.669, 7.465, 13.963], [5.416, 0.538, 14.746], [1.952, 7.975, 17.704], [2.56, 8.988, 14.837], [8.153, -0.045, 13.538]]}, "notes_on_the_results": {"known_limit": "Where our DFT code holds a lanthanide's 4f shell in the core, it uses pslibrary's PAW files with an added f projector. That projector was set by agreement with VASP, so a repeat in VASP isn't wholly independent. "}, "run_times": ["melt and quench of 2 cells with the learned potential PET-MAD, 64 runs (157 atoms): 1,991 to 5,179 s each on 4 vCPUs (AMD EPYC, Intel Xeon).", "r²SCAN relaxation in our DFT code, 126 runs (157 atoms): 367 to 2,082 s each on 16 vCPUs (AMD EPYC, Intel Xeon).", "HSE06 single point in our DFT code, 4 runs (157 atoms): 545 to 947 s each on 16 vCPUs (AMD EPYC)."]}